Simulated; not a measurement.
{"formula": "Ti4P3", "space_group": "I-43d", "property": "surface energy and work function", "of": {"face": "(3 1 0)", "terminations": ["Ti, with P at 0.26 Å beneath it as cut", "TiP2, with Ti4P at 0.28 Å beneath it as cut"]}, "method": {"name": "r²SCAN on a slab", "program": "dft", "known_error": "In our r²SCAN tests, work functions were 0.2 eV too low on average and up to 0.7 (37 faces of 16 crystals), and five elements' mean surface energies within 21% of measurement; compounds' are untested."}, "notes": ["The surface stress is rough: in our test on one face of a metal, it went from 0.8 to 1.9 N/m with the mesh and the thickness.", "The cut breaks 27.6 Ti–P (2.45 to 2.69 Å) and 15.0 Ti–Ti (2.87 to 3.21 Å) bonds per nm², for the two new faces together.", "The slab's two sides differ, so its energy and stress are their means, and any pair of numbers is in the order of the terminations.", "The slab is bare and stoichiometric. A learned potential (PET-OMat) chose its cut and starting positions, from which r²SCAN relaxed it, with its middle held. A reconstruction may have been missed, and no other thickness was tried."], "structure": {"cell": {"a": 7.412}, "sites": [["Ti", "16c", 0.0686, 0.0686, 0.0686], ["P", "12a", 0.375, 0, 0.25]], "relaxed_in": "r²SCAN", "starting_structure": "a measured one from the Crystallography Open Database", "slab": {"atoms": 70, "thickness_A": 11.7, "surface_cell": {"a": 7.41, "b": 12.29, "gamma": 107.5}}}, "values": {"mean_surface_energy_J_per_m2": 1.59, "work_function_eV": [3.66, 4.07], "mean_tensile_surface_stress_averaged_over_directions_N_per_m": 2.0, "outer_atoms_move_out_from_slab_middle_A": [{"Ti": -0.33}, {"Ti": -0.24, "P": 0.03}]}, "ground_state": {"method": "r²SCAN", "program": "dft", "energy_above_hull_meV_per_atom": 39, "magnetic_order": "none"}, "notes_on_the_results": {"notes": ["Another cut of this face gives 1.57 J/m², as the mean of its two sides."]}, "run_times": {"this_property": ["The learned potential PET-OMat, first guess at the structure, which DFT may not use (14 atoms): 7 s on 4 vCPUs (Intel Xeon).", "The learned potential PET-OMat, screening and relaxations of candidate slabs, 3 runs (at most 112 atoms): from 46 s (1 face) to 1.8 min (8 faces) on 16 vCPUs, summing to 3.7 min.", "r²SCAN relaxation in a fixed cell, 8 runs (cell with vacuum): from 53 s (42 atoms, 25 k-points, 5 steps) to 4.3 min (84 atoms, 15 k-points, 5 steps) on 16 vCPUs (AMD EPYC), summing to 17 min.", "r²SCAN single point, 10 runs: from 72 s (42 atoms, 64 k-points, cell with vacuum) to 3.5 min (70 atoms, 40 k-points, cell with vacuum) on 16 vCPUs (AMD EPYC), summing to 23 min.", "r²SCAN single point, 3 runs (14 atoms): from 2.7 min (1,053 k-points) to 5.5 min (1,120 k-points) on 4 vCPUs (AMD EPYC), summing to 11 min.", "Together these used 12 vCPU-hours.", "These runs were for 8 cuts of its faces together."]}}